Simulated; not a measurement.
{"material": "amorphous Al₅₀Bi₅₀ oxide", "nominal_atomic_percent": {"Al": 20.0, "Bi": 20.0, "O": 60.0}, "how_its_cells_were_made": "The learned potential PET-MAD-S 1.6 cooled 6 melts of about 100 atoms (starting temperature 3700 to 3900 K) at 81 to 85 K/ps, with its pressure corrected to DFT's, to 45% of their starting temperature, and then to 300 K in a few ps. VASP, in r²SCAN+rVV10 without spin, then relaxed each glass's atoms and volume at 0 K. Springs kept the hot anions from pairing. So fast a quench leaves more disorder than a real glass has, and the composition may really crystallise or unmix.", "cell": "Number 4 of 6. One cell's values scatter about the glass's.", "atoms_in_the_cell": {"Al": 20, "Bi": 20, "O": 60}, "structure": {"method": "A learned potential's quench, last relaxed in r²SCAN+rVV10 by our DFT code.", "cubic_cell_side_angstrom": 11.509, "positions_angstrom": {"Al": [[8.5, 8.75, 1.92], [9.23, 5.88, 2.16], [9.3, 7.52, 6.89], [3.02, 1.82, 9.61], [7.39, 0.58, 8.2], [2.13, 7.27, 10.27], [3.16, 6.76, 4.69], [11.23, 11.21, 5.74], [10.99, 9.83, 0.67], [10.34, 3.72, 3.26], [5.91, 11.35, 5.01], [0.99, 10.82, 3.26], [5.3, 2.47, 4.4], [5.62, 9.76, 2.03], [3.54, 4.5, 10.99], [0.61, 2.3, 7.82], [7.11, 4.27, 2.76], [4.59, 1.09, 6.95], [3.62, 0.04, 2.95], [8.49, 10.28, 6.22]], "Bi": [[2.83, 9.6, 5.88], [9.11, 3.48, 9.69], [7.28, 4.94, 6.88], [11.08, 7.98, 4.4], [0.07, 9.54, 8.81], [6.13, 6.74, 0.39], [9.51, 2.21, 6.25], [2.62, 8.3, 1.68], [6.57, 7.97, 4.67], [1.58, 2.54, 4.6], [0.33, 5.58, 7.75], [6.22, 2.13, 11.37], [8.45, 1.11, 2.39], [1.0, 1.37, 0.46], [3.71, 4.33, 7.29], [9.29, 7.14, 10.24], [8.02, 10.65, 10.88], [4.18, 10.53, 10.83], [3.58, 4.36, 2.49], [0.23, 5.05, 0.33]], "O": [[9.35, 8.79, 5.69], [0.81, 0.62, 4.65], [8.76, 4.53, 3.4], [5.23, 10.78, 3.42], [2.33, 3.98, 0.71], [5.47, 5.41, 7.62], [3.0, 5.8, 9.96], [7.14, 3.63, 10.39], [1.35, 7.86, 8.81], [9.44, 0.07, 5.49], [10.22, 2.27, 2.28], [4.21, 11.47, 5.67], [11.02, 5.14, 2.46], [10.67, 8.63, 10.93], [1.86, 2.69, 6.64], [3.72, 0.86, 8.39], [10.86, 3.57, 7.76], [6.62, 0.47, 9.76], [7.85, 8.17, 0.39], [8.5, 5.13, 8.56], [3.07, 6.35, 2.97], [6.28, 0.63, 6.89], [7.63, 7.0, 6.68], [3.17, 5.23, 5.49], [2.88, 0.75, 11.04], [7.27, 5.85, 1.95], [5.72, 4.09, 3.8], [1.79, 7.8, 5.08], [4.76, 4.89, 0.78], [10.48, 6.35, 6.34], [9.42, 7.53, 2.76], [6.24, 10.54, 0.52], [6.87, 9.91, 5.53], [9.99, 8.22, 8.31], [11.0, 5.78, 9.66], [11.49, 11.23, 11.27], [2.59, 10.24, 3.85], [3.88, 10.45, 1.43], [6.65, 1.36, 4.41], [1.83, 0.56, 2.26], [5.05, 8.07, 1.6], [11.07, 3.28, 4.79], [0.66, 9.56, 1.94], [3.0, 8.66, 11.0], [4.07, 3.14, 10.05], [11.13, 1.06, 7.06], [4.01, 1.74, 3.41], [0.62, 10.01, 6.71], [7.21, 2.8, 1.83], [4.67, 2.71, 6.12], [9.59, 5.75, 0.42], [7.12, 9.17, 2.87], [4.45, 7.99, 5.03], [8.25, 1.07, 0.24], [9.4, 10.18, 1.41], [11.21, 10.07, 4.25], [1.33, 2.25, 9.39], [1.31, 6.87, 0.34], [8.42, 2.06, 8.2], [8.39, 10.68, 7.91]]}}, "density": {"method": "The volume that VASP's r²SCAN+rVV10 gave after the learned potential's quench.", "known_error": "It was 4% from the measured density (root mean square) in 45 oxide glasses and dense films.", "g_per_cm3": 6.19}, "thermal_conductivity": {"method": "Calculated by the harmonic theory of Allen and Feldman, in r²SCAN+rVV10 without spin, by our plane-wave PAW DFT code. That relaxed the cell's atoms again at its volume, to 0.003 eV/Å, and found its force constants by perturbation theory, at 500 eV and Γ. They were interpolated to 4×4×4 wavevectors, with the long-ranged forces of the Born charges. A mode's diffusivity sums its couplings to the others by the heat flux, and we gave that sum's delta function a Gaussian's standard deviation of 1.1 meV, which is four spacings of the lower half of the modes. The modes have Bose–Einstein statistics, and the structure is frozen at every temperature. Anharmonicity, the long free paths of sound waves, any electrons' heat and a film's interfaces are left out.", "known_error": "It usually reads low, and it failed its check on films. For about 55 bulk oxide glasses at room temperature, it gave a median 0.8 of the measured value, and 0.65 to 1.1 for eight in ten. About a quarter of those were measured as diffusivities, which we multiplied by our own heat capacities. For 19 oxide and nitride films the median was 0.8 too, but that range was 0.5 to 1.6, and it predicted the changes between one laboratory's films no better than assuming none. In–Zn and In–Ga–Zn oxides read 0.45 to 0.75, and no oxide of Hf or Zr could be checked. Other temperatures are nearly unchecked, and the cold values can be much lower still, as Si₃N₄'s was at 100 K.", "at_300_k_w_per_m_k": 0.543, "along_x_y_and_z_at_300_k_w_per_m_k": [0.579, 0.527, 0.522], "by_temperature_w_per_m_k": {"100 K": 0.265, "150 K": 0.367, "200 K": 0.444, "250 K": 0.501, "300 K": 0.543, "400 K": 0.596, "500 K": 0.626, "600 K": 0.645}}, "dielectric_response": {"method": "Perturbation theory in r²SCAN+rVV10 by our DFT code, on a shifted 2×2×2 mesh, with the ions' part from the harmonic modes at Γ. One soft mode can dominate that part in a cell.", "known_error": "These weren't themselves checked against measurements. In 356 oxide cells both constants were a median 2% above those of a method in VASP, whose static constant erred by about 25% against measured oxides. That one was 1.6 to 1.8 times too high for five of nine films with much La or Zr, and only 0.4 to 0.6 of the four highest measured constants, those of Nb₂O₅, SrTa₂O₆, LaLuO₃ and a bismuth borate.", "electronic_dielectric_constant": 3.95, "static_dielectric_constant": 13.2, "mean_born_charges_e": {"Al": 2.78, "Bi": 3.73, "O": -2.17}}, "run_times": ["r²SCAN+rVV10 relaxation, perturbation theory with a field and Allen–Feldman sums in our DFT code (100 atoms): 595 s on 16 vCPUs (AMD EPYC)."]}